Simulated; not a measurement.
{"material": "amorphous Si₅₀K₃₀B₂₀ oxide", "nominal_atomic_percent": {"B": 8.16, "K": 12.24, "O": 59.18, "Si": 20.41}, "how_its_cells_were_made": "The learned potential PET-MAD-S 1.6 cooled 6 melts of about 98 atoms (starting temperature 3900 to 4500 K) at 110 to 120 K/ps, with its pressure corrected to DFT's, to 45% of their starting temperature, and then to 300 K in a few ps. VASP, in r²SCAN+rVV10 without spin, then relaxed each glass's atoms and volume at 0 K. Springs kept the hot anions from pairing. So fast a quench leaves more disorder than a real glass has, and the composition may really crystallise or unmix.", "caution": "Some of these results are doubtful; see the notes after them.", "cell": "Number 2 of 6. One cell's values scatter about the glass's.", "atoms_in_the_cell": {"B": 8, "K": 12, "O": 58, "Si": 20}, "structure": {"method": "A learned potential's quench, last relaxed in r²SCAN+rVV10 by our DFT code.", "cubic_cell_side_angstrom": 11.593, "positions_angstrom": {"B": [[8.68, 0.53, 4.11], [3.35, 2.9, 9.97], [10.93, 5.31, 1.13], [6.21, 4.68, 7.15], [1.56, 5.87, 5.41], [5.42, 7.18, 4.39], [11.09, 7.61, 10.57], [3.65, 2.03, 7.96]], "K": [[0.06, 4.5, 8.27], [3.44, 11.05, 10.64], [6.22, 2.47, 5.05], [6.79, 1.46, 10.5], [10.75, 3.34, 4.88], [8.46, 5.29, 9.45], [10.58, 11.06, 0.16], [5.81, 0.05, 2.65], [0.66, 7.97, 2.23], [2.51, 1.45, 3.3], [6.24, 10.02, 6.12], [8.82, 2.07, 7.69]], "O": [[8.93, 5.74, 4.45], [9.78, 11.23, 3.97], [10.85, 6.67, 9.77], [1.39, 0.62, 0.94], [2.45, 5.37, 2.94], [9.38, 4.55, 6.81], [3.08, 4.23, 9.79], [3.26, 5.34, 0.52], [4.94, 7.45, 5.66], [2.28, 2.18, 8.01], [8.37, 4.08, 2.47], [7.19, 1.86, 1.51], [1.96, 9.14, 8.81], [7.55, 0.18, 4.68], [8.86, 8.73, 3.55], [9.19, 8.82, 8.58], [1.01, 11.45, 8.04], [6.87, 5.18, 5.98], [5.73, 10.9, 0.15], [1.98, 0.85, 5.84], [0.85, 4.92, 5.82], [1.79, 3.24, 1.46], [3.42, 10.73, 7.21], [4.93, 6.16, 3.62], [4.91, 5.28, 7.3], [6.68, 3.78, 7.95], [9.19, 9.54, 6.05], [2.8, 2.13, 10.93], [7.02, 10.42, 8.52], [7.95, 9.54, 10.87], [8.48, 7.07, 6.69], [4.39, 8.41, 9.27], [11.36, 2.02, 7.0], [4.17, 3.53, 3.91], [11.33, 8.51, 11.43], [4.28, 11.56, 4.72], [2.49, 6.77, 10.01], [9.25, 2.77, 10.16], [8.94, 1.81, 3.59], [11.01, 7.84, 6.83], [1.29, 7.17, 4.99], [10.34, 5.83, 2.26], [1.4, 9.46, 6.25], [7.15, 9.33, 1.77], [7.86, 6.71, 2.22], [4.29, 2.31, 9.14], [5.02, 6.06, 10.26], [10.25, 4.61, 0.21], [5.72, 8.24, 11.54], [11.21, 9.07, 4.44], [6.35, 8.07, 3.92], [0.69, 5.58, 1.0], [0.19, 2.57, 11.05], [3.1, 5.64, 5.35], [9.84, 2.25, 1.19], [4.32, 1.53, 6.89], [2.99, 7.12, 7.44], [6.93, 7.75, 9.26]], "Si": [[7.54, 8.18, 2.82], [0.42, 8.35, 5.66], [1.92, 10.2, 7.57], [9.7, 9.71, 4.51], [3.49, 5.59, 10.54], [3.77, 5.02, 3.87], [7.75, 9.25, 9.25], [5.56, 7.59, 10.08], [8.47, 5.55, 6.03], [1.47, 2.06, 0.32], [1.11, 1.3, 7.19], [2.93, 7.85, 8.89], [8.49, 2.45, 2.13], [9.46, 8.29, 7.08], [2.05, 4.83, 1.47], [10.22, 3.0, 11.37], [6.61, 9.61, 0.25], [3.55, 0.33, 6.04], [8.82, 5.56, 2.85], [4.07, 6.37, 6.51]]}}, "density": {"method": "The volume that VASP's r²SCAN+rVV10 gave after the learned potential's quench.", "known_error": "It was 4% from the measured density (root mean square) in 45 oxide glasses and dense films.", "g_per_cm3": 2.18}, "thermal_conductivity": {"method": "Calculated by the harmonic theory of Allen and Feldman, in r²SCAN+rVV10 without spin, by our plane-wave PAW DFT code. That relaxed the cell's atoms again at its volume, to 0.003 eV/Å, and found its force constants by perturbation theory, at 500 eV and Γ. They were interpolated to 4×4×4 wavevectors, with the long-ranged forces of the Born charges. A mode's diffusivity sums its couplings to the others by the heat flux, and we gave that sum's delta function a Gaussian's standard deviation of 1.4 meV, which is four spacings of the lower half of the modes. The modes have Bose–Einstein statistics, and the structure is frozen at every temperature. Anharmonicity, the long free paths of sound waves, any electrons' heat and a film's interfaces are left out.", "known_error": "It usually reads low, and it failed its check on films. For about 55 bulk oxide glasses at room temperature, it gave a median 0.8 of the measured value, and 0.65 to 1.1 for eight in ten. About a quarter of those were measured as diffusivities, which we multiplied by our own heat capacities. For 19 oxide and nitride films the median was 0.8 too, but that range was 0.5 to 1.6, and it predicted the changes between one laboratory's films no better than assuming none. In–Zn and In–Ga–Zn oxides read 0.45 to 0.75, and no oxide of Hf or Zr could be checked. Other temperatures are nearly unchecked, and the cold values can be much lower still, as Si₃N₄'s was at 100 K.", "cautions": ["Some of these results are doubtful; see the notes after them."], "at_300_k_w_per_m_k": 0.561, "along_x_y_and_z_at_300_k_w_per_m_k": [0.53, 0.516, 0.638], "by_temperature_w_per_m_k": {"100 K": 0.345, "150 K": 0.429, "200 K": 0.486, "250 K": 0.529, "300 K": 0.561, "400 K": 0.608, "500 K": 0.639, "600 K": 0.66}, "notes_on_the_results": {"cautions": ["In this cell, some interpolated modes away from Γ are imaginary, and are left out."]}}, "dielectric_response": {"method": "Perturbation theory in r²SCAN+rVV10 by our DFT code, on a shifted 2×2×2 mesh, with the ions' part from the harmonic modes at Γ. One soft mode can dominate that part in a cell.", "known_error": "These weren't themselves checked against measurements. In 356 oxide cells both constants were a median 2% above those of a method in VASP, whose static constant erred by about 25% against measured oxides. That one was 1.6 to 1.8 times too high for five of nine films with much La or Zr, and only 0.4 to 0.6 of the four highest measured constants, those of Nb₂O₅, SrTa₂O₆, LaLuO₃ and a bismuth borate.", "electronic_dielectric_constant": 2.16, "static_dielectric_constant": 6.57, "mean_born_charges_e": {"B": 1.97, "K": 1.17, "O": -1.55, "Si": 3.01}}, "notes_on_the_results": {"caution": ["In this cell, as last relaxed in r²SCAN+rVV10 by our DFT code, boron has only two neighbours within 2 Å at 1 of 8 sites. The learned potential's fast quench often leaves such atoms, which a real glass needn't have. In r²SCAN+rVV10, cells with them typically have a harmonic mode at 1,800 to 2,100 cm⁻¹, which cells without them lack."]}, "run_times": ["r²SCAN+rVV10 relaxation, perturbation theory with a field and Allen–Feldman sums in our DFT code (98 atoms): 464 s on 16 vCPUs (AMD EPYC)."]}